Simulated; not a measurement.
{"formula": "YVO4", "space_group": "I4_1/amd", "property": "barrier to an ion's migration", "of": {"ion": "Y", "charge": 3, "mechanism": "vacancy", "path": "the easiest"}, "method": {"name": "HSE06 in a supercell, on paths from nudged elastic bands in the learned potential PET-MAD", "program": "The DFT code, with UPET 0.3.1 and ASE 3.30 for the paths", "known_error": "In our tests on 21 barriers of charged defects in insulators, nearly all of them vacancies, HSE06 missed the measured one by 0.16 eV on average and was too low in 17, where r²SCAN missed by 0.13 eV; none of those had a charge of over 2, for which supercells err more."}, "notes": ["The barrier is the least energy, above the lowest form of one isolated vacancy, at which the hops that were found join into an endless path. The energy to make the vacancy, its binding to other defects, and zero-point motion are left out.", "The supercell has 48 atoms and repeats every 9.5 Å, with the crystal's lattice held. The vacancy is made by removing Y³⁺, against a uniform background charge, so no polaron goes with it. A real vacancy may take a lower charge than that. The lattice is r²SCAN's, and HSE06's own could give another barrier. The potential has no notion of charge, so its own energies may be those of another charge.", "The potential's own values and the size corrections come from structures that the learned potential PET-MAD relaxed and DFT didn't. The potential was trained on r²SCAN, and has no notion of charge.", "Each energy has its own size correction, for the strain between the defect and its periodic copies, which the potential finds in a cell of 288 atoms. By a sum over point charges, the charge's interaction with its copies makes the barrier too high by about 2.3 eV divided by the static permittivity, which wasn't calculated.", "HSE06 samples the supercell's whole zone with one special k-point.", "The search follows a limited number of forms and hops, and can miss a lower path.", "Fixed settings of the search for hops, unless a run says otherwise: BFGS relaxes the defect's forms to 0.015 eV/Å or for 150 steps, whichever comes first. A band starts with 5 to 9 images between its ends, and has springs of 1 eV/Å² and the improved tangent. FIRE moves it to 0.3 eV/Å or for 25 steps, and then, with its top image climbing and looser limits for the others, to 0.04 eV/Å or for 80 steps. A band that passes a resting place is split there. A top image that hasn't settled is then moved on its own, by BFGS. A hop is given up if its ends relax to other places, if over 0.12 eV/Å is left on its top image, or if an atom jumps over 2.2 Å between images. In a larger cell BFGS relaxes each form and saddle to 0.01 eV/Å or for 110 steps, with a saddle kept from moving along its band. Any band still running 120 minutes into the search is stopped, and so is any relaxation at 180 minutes.", "Fixed settings of DFT's correction of a hop: it takes up to 10 quasi-Newton steps, which start from the potential's force constants and move no atom over 0.2 Å. They end once the next is predicted to change the energy by under 0.02 eV, or 0.06 after the last that is allowed, and that change is added. A saddle whose first forces reach 0.15 eV/Å (rms) is also tested by a step off it, if any step is left. HSE06 takes its own such steps after the semilocal functional's, from that one's geometry and force constants wherever it has settled the cell.", "The remaining notes are on the crystal's structure and ground state.", "In our tests on thirteen oxides of pentavalent V, the gap in r²SCAN was from 13% narrower than the measured one to 30% wider, and more often wider."], "caution": "The crystal's structure or ground state is in some doubt; see the notes after the results.", "values": {"barrier_eV": 2.4, "path_crosses_the_crystal": "in all three directions", "hops_calculated_in_DFT": [{"between": "two Y sites", "length_Å": 3.9, "direction": "along ⟨201⟩", "saddle_above_the_lowest_form_eV": 2.4}], "neighbours_of_the_moving_ion": {"at_the_limiting_saddle": "4 O at 2.07 to 2.20 Å", "nearest_other_atom_there": "O at 2.87 Å", "nearest_O_there_had_they_not_moved": "1.75 to 2.15 Å", "nearest_O_when_it_is_on_its_lattice_site": "8 at 2.30 to 2.43 Å"}, "size_correction_in_the_barrier_eV": -0.01, "by_the_learned_potential_alone": {"barrier_eV": 2.29, "energies_along_the_limiting_hop_without_size_correction_eV": [0.0, 0.39, 1.49, 2.19, 2.3, 2.15, 1.41, 0.34, 0.0], "limiting_hop_bows_by_Å": 0.8}}, "structure": {"origin_choice": 2, "cell": {"a": 7.129, "c": 6.284}, "sites": [["Y", "4a", 0, 0.75, 0.125], ["V", "4b", 0, 0.25, 0.375], ["O", "16h", 0, 0.066, 0.2014]], "relaxed_in": "r²SCAN", "starting_structure": "a measured one from the Crystallography Open Database"}, "ground_state": {"method": "r²SCAN", "program": "dft", "energy_above_hull_meV_per_atom": 0, "magnetic_order": "none"}, "notes_on_the_results": {"notes": ["For comparison, r²SCAN by the DFT code puts the limiting saddle 2.57 eV above the same form of the vacancy, with the same correction for the cell's size, where HSE06 has 2.40.", "On the vacancy as r²SCAN had relaxed it, HSE06 found forces of 0.46 eV/Å (rms), and took 1 step, which moved atoms by up to 0.05 Å. On the saddle as r²SCAN had relaxed it, HSE06 found forces of 0.46 eV/Å (rms), and took 2 steps, which moved atoms by up to 0.13 Å.", "In the supercell the potential has 2.30 eV for the saddle that limits its own easiest path, and on the same structures, with no atom moved, a second potential, PET-OMat, has 2.12 eV.", "The remaining notes are on the crystal's structure and ground state.", "Only estimates put some other structures of this formula higher, so one may still be lower. They rest on stored DFT results in the DFT code's r²SCAN and the DFT code's r²SCAN+rVV10, shifted by a fit to the scale of the DFT code's r²SCAN. Only the shift depends on structures that a learned potential relaxed."]}, "run_times": {"this_property": ["HSE06 single point, 7 runs: from 10 s (12 atoms, 3×3×3 k-mesh) to 55 s (47 atoms, 1 k-point, charged cell) on 16 vCPUs (AMD EPYC), summing to 5.1 min.", "r²SCAN single point, 7 runs: from 2 s (12 atoms, 3×3×3 k-mesh) to 22 s (47 atoms, 1 k-point, charged cell) on 4 vCPUs (AMD EPYC), summing to 2.0 min.", "The learned potential PET-MAD, relaxations and nudged elastic bands for a vacancy's hops (47 atoms, at least 1 path, minima and saddles relaxed again with 287 atoms): 92 s on 16 vCPUs (Intel Xeon).", "The learned potential PET-MAD, finite-difference Hessian to precondition DFT's steps, 2 runs (47 atoms): 27 to 28 s each on 4 vCPUs (Intel Xeon).", "Together these used 2.0 vCPU-hours."]}}